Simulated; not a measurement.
{"formula": "ScTi2ZnN", "space_group": "P4/mmm", "property": "electric field gradients and quadrupole couplings", "method": {"name": "r²SCAN", "program": "dft", "known_error": "In our tests on 74 crystals, none a known magnet or with a U, 83 quadrupole couplings lay typically 10% from the measured ones, but small ones can be far off, and in four salts with nearly degenerate d orbitals Fe's Mössbauer splittings were mostly 1.6 to 3 times too large."}, "notes": ["The gradients are for atoms at rest. Vzz is the tensor's principal value of largest size. A coupling is the size of eQVzz/h, for the isotope's tabulated quadrupole moment Q (Stone, IAEA, INDC(NDS)-0833, 2021).", "The gradients are those of the magnetic state, whose order, uneven filling of the orbitals or slight distortion can give a site a gradient or an asymmetry that the structure's symmetry forbids. Where it makes a site's atoms differ, the largest is given. An NQR line leaves out the hyperfine field of that order, which would split it."], "caution": "Some of these results are doubtful; see the notes after them.", "structure": {"cell": {"a": 4.11, "c": 4.338}, "sites": [["Sc", "1a", 0, 0, 0], ["Ti", "2e", 0, 0.5, 0.5], ["Zn", "1c", 0.5, 0.5, 0], ["N", "1b", 0, 0, 0.5]], "relaxed_in": "r²SCAN", "starting_structure": "a calculated one from the Alexandria database"}, "values": {"sites": {"Sc": {"Vzz_1e21_V_per_m2": -5.69, "asymmetry": 0.0, "Vzz_axis": "along c (towards a neighbouring N)", "isotope": "45Sc", "quadrupole_coupling_size_MHz": 30.3, "highest_NQR_line_MHz": 6.49}, "Ti": {"Vzz_1e21_V_per_m2": -9.66, "asymmetry": 0.28, "isotope": "49Ti", "quadrupole_coupling_size_MHz": 57.7, "highest_NQR_line_MHz": 12.3}, "Zn": {"Vzz_1e21_V_per_m2": 0.22, "asymmetry": 0.0, "isotope": "67Zn", "quadrupole_coupling_size_MHz": 0.648, "highest_NQR_line_MHz": 0.194}, "N": {"Vzz_1e21_V_per_m2": 0.58, "asymmetry": 0.0, "isotope": "14N", "quadrupole_coupling_size_MHz": 0.286, "highest_NQR_line_MHz": 0.215}}}, "ground_state": {"method": "r²SCAN", "program": "dft", "energy_above_hull_meV_per_atom": 45, "magnetic_order": "antiferromagnetic"}, "notes_on_the_results": {"notes": ["At Ti, Zn and N, a coarser mesh of k-points may change the gradient by up to a quarter, or by 0.04 × 10²¹ V/m² where it is small.", "The remaining notes are on the crystal's structure and ground state.", "Only some starts reach its moments, and DFT often gives such a metal moments that the real one lacks, so this one's may not be real."]}, "run_times": {"this_property": ["r²SCAN single point with electric field gradients, 2 runs (10 atoms, spin-polarised): 23 s (1,210 k-points) and 37 s (2,700 k-points) on 16 vCPUs (AMD EPYC)."]}}